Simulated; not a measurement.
{"film": "amorphous Ga–Zn oxide (Ga:Zn = 1:2)", "defect": "one added Cl", "series": "Added Cl atoms in amorphous Ga–Zn oxide (Ga:Zn = 1:2), from site to site", "method": "Plane-wave PAW DFT in our DFT code, at the one k-point (¼, ¼, ¼) and at the film's own fixed lattice. r²SCAN found the structures, with the middle of a smooth cutoff at 330 eV in the searches and then at 540 eV. HSE06, DD-PBE0 and HISS are single points at those structures, at 510 eV. DD-PBE0 has 1/ε∞ = 0.302 of exact exchange, by the film's calculated ε∞, and HISS is a double range-separated hybrid. An even number of electrons was relaxed without spin, and then tested for a lower magnetic state in r²SCAN, but not in the hybrids. \"HSE06, relaxed\" is no single point, but has each structure converged again in HSE06. At each charge DFT relaxed starting structures about the site. Where a first round of those gave a form of the wanted sort, with an even number of electrons, a learned potential proposed more. The lowest form of that sort was taken, which needn't be the lowest in the cell. Where hops were searched, it then settled, step by step, into any lower minimum that it reaches with its charge kept, either over less than 0.2 eV or, if that minimum is no hop away, by a way no higher than its lowest hop. The film wasn't annealed about it. Only the ion Cl⁻ was searched, between the film's atoms or in the place of an O that it pushes out. The first starts lay within about 3.5 Å of the chosen O, and were followed wherever they relaxed to. A formation energy has the Fermi level at the same method's conduction edge, counts Cl from ½Cl₂ at rest, and has Kumagai and Oba's correction for a charge's images. The edges are from a 2×2×2 mesh through Γ. Electrons that spread over more than a quarter of the atoms are the band's, and give no value. Atoms' charges and spins, lengths and harmonic wavenumbers are r²SCAN's, the last with all but the defect's own atoms held. A free energy adds the ideal gases, those atoms' modes and an O₂'s spin states, less the chosen O's three modes for each O of the film that those atoms include or replace, and no other change in the film's vibrations or edges. To see whether the glass itself had relaxed, each of r²SCAN's forms was undone and relaxed, which can miss a gain. A form one hop away wasn't, and may include one. It's the end of a hop that was recorded, and others may end lower. In, Ga and Zn count as bonded to O, F or N within 2.65, 2.35 and 2.5 Å, and to Cl within 0.35 more. Two anions are bonded within 2.1 Å, or 2.3 with Cl. A metal's count of O leaves out an added O₂. Its bond to O is broken or made if it passes that length by 0.15 Å on both sides. Coordinates are in Å from the middle of the defect's anions, or from the O that has most of a lone hole, as are a form's distances to the chosen site and to other forms. The film's change leaves out any atom that is added or taken out, with its bonds.", "film's_making": "The film is modelled by 7 cubic, periodic and stoichiometric cells of 156 atoms, with no surface and no hydrogen of their own. A learned potential cooled each from a melt, at 30 K/ps from 1,900 to 700 K, at no pressure. Most compositions were cooled more slowly, but those like this one then tend to crystallise. 1 more of this film's cells was dropped for beginning to crystallise. r²SCAN relaxed the cells to zero pressure, though a cube keeps a shear stress of about 1 GPa, and aged them: it put a vacancy (neutral, and +2) or a proton at each O, or a hydride beside each metal atom, relaxed, undid that and relaxed again, and kept any form that was over 0.04 eV lower with no O–O or metal–metal bond. A wider search can still find lower ones. A sputtered or ALD film isn't made so, and its structure may differ.", "known_errors": "At 30 sites of ten such defects in three compositions, r²SCAN's search was repeated with up to twice the starts and other random shakes. Of their 55 forms, 51 kept their energy within 0.05 eV. The other four differed by 0.3 to 0.5 eV (20 to 35% of r²SCAN's mean gap), two each way, so a search can miss a lower form. In cells four times as large, relaxed again in r²SCAN at the lower cutoff and with no new search, 55 formation energies moved by 0.13 eV, and 39 levels by 0.12 (root mean squares; both about 9% of that gap). Those of charged added O, of two holes and of two trapped electrons moved by up to 0.5. At the same structures, 16 r²SCAN levels differed in VASP by 0.04 eV, and 47 formation energies by 0.08 (root mean squares; 3 and 6% of that gap).", "lab_check": "No energy or level of this defect in an amorphous film was compared with a measurement, so those and their trends with composition are unchecked. In crystals, the enthalpies of making ZnCl₂, GaCl₃ and InCl₃ from their metals' oxides and Cl₂, with O₂ given off, were compared with measured ones, at 298 K and with r²SCAN's harmonic modes. HSE06's were 0.06 eV off for each Cl (a root mean square; 25% of these small enthalpies), within our bar of 0.2 eV, r²SCAN's 28%, DD-PBE0's 24% and HISS's 9%. HSE06's changes between metals were off by 12% of the measured changes, within our bar of 50%. None has dispersion, which would lower these open crystals, so errors may cancel there. HSE06's gap of amorphous InGaZnO₄ is 21% under measured ones, and DD-PBE0's and HISS's are 8 to 9% over.", "cell": {"atoms": "Ga24 Zn48 O84", "side_Å": 12.45, "film's_density_g/cm³": 5.14}, "site": "cell 2, site 131, an O that was chosen at random, apart from its cell's others", "cell's_gap_eV": {"r²SCAN": 1.56, "HSE06": 2.76, "DD-PBE0": 3.97, "HISS": 3.69, "HSE06, relaxed": 2.79}, "calculated_static_permittivity_in_the_correction": 10.6, "charges": [{"charge": "−1", "starting_structures": "45", "it_is": "a chloride ion", "its_anions": [{"atom": "Cl", "its_metals_(and_how_many_O_each_has)": "Zn at 2.29 Å (3 O), Zn at 2.59 Å (4 O), Zn at 2.78 Å (5 O), Zn at 2.79 Å (4 O)", "Bader_charge_e": -0.68}], "from_the_chosen_site_Å": 6.03, "film's_change": {"furthest_move": "O by 2.30 Å", "move_over_0.5_Å": "5 O, 4 Zn and 2 Ga", "bonds_broken": "1 Ga–O and 5 Zn–O", "bonds_made": "2 Ga–O and 6 Zn–O"}, "atoms_within_3.5_Å_xyz": "Cl 0.00 0.00 0.00; Zn 0.12 -2.22 -0.57; Zn -1.32 2.22 -0.23; Zn -0.54 -0.91 2.57; Zn -0.06 0.69 -2.70; O 0.26 -2.63 1.43; O 1.99 0.91 -2.11; O -1.87 1.32 -2.07; Ga 1.91 2.36 -0.95; O 1.68 -0.07 2.72; O 0.22 3.02 -1.07; Zn 2.06 -1.79 1.74; O -2.96 1.43 0.57; O -1.32 0.90 2.98; O -2.36 -1.42 2.00; O -0.10 -1.20 -3.22", "its_own_atoms'_wavenumbers_cm⁻¹": [250, 165, 133], "formation_energy_eV": {"r²SCAN": -1.36, "HSE06": -1.3, "DD-PBE0": -1.88, "HISS": -1.8, "HSE06, relaxed": -1.31}, "of_which_the_images'_correction_in_r²SCAN_eV": 0.15, "to_add_for_a_free_energy_eV": {"against": "1 bar of Cl₂"}}], "notes": ["At charge −1, this is the form into which it settled while its hops were searched, 0.82 eV under the first search's lowest in r²SCAN.", "At charge −1, the film doesn't go back once the defect is undone, but in r²SCAN stays 0.57 eV over where it began."], "note_on_the_runs": "A run of rough relaxations has up to four, with the time of all and the steps of the longest.", "run_times": ["rough r²SCAN relaxations of a search, in our DFT code, 17 runs (156 to 157 atoms): 60 to 978 s each on 4 vCPUs (AMD EPYC, AMD EPYC 9755, Intel Xeon).", "relaxations with a learned potential, and not DFT (157 atoms): 6 s on one shared H100.", "r²SCAN relaxation and single point, in our DFT code, 4 runs (156 to 157 atoms): 145 to 346 s each on 8 vCPUs (AMD EPYC, Intel Xeon).", "single points in HSE06, DD-PBE0, HISS, with the search for lower states, in our DFT code, 2 runs (157 atoms): 36 to 38 s each on one H100.", "HSE06 relaxation and single point, in our DFT code, 2 runs (157 atoms): 20 to 23 s each on one H100.", "r²SCAN force constants by finite differences, in our DFT code, 3 runs (156 to 157 atoms): 173 to 390 s each on 8 vCPUs (AMD EPYC, Intel Xeon).", "the molecule Cl₂ in each method, with its modes, in our DFT code (2 atoms): 122 s on 8 vCPUs (AMD EPYC).", "single points in HSE06, DD-PBE0, HISS, with the search for lower states, in our DFT code (156 atoms): 1,598 s on 16 vCPUs (Intel Xeon).", "HSE06 relaxation and single point, in our DFT code (156 atoms): 1,850 s on 16 vCPUs (Intel Xeon).", "single points in r²SCAN, HSE06, DD-PBE0, HISS, with the search for lower states, in our DFT code (156 atoms): 100 s on one H100.", "single points in HSE06, with the search for lower states, in our DFT code (156 atoms): 37 s on one H100."]}